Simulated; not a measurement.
{"material": "amorphous Sb₆Te₇₀Se₂₄", "family": "selector and phase-change alloys", "design": {"base": "Te", "second": "Se", "second_percent": 24, "third": "Sb", "third_percent": 6, "fourth": null, "fourth_percent": 0}, "nominal_atomic_percent": {"Sb": 6.0, "Se": 24.0, "Te": 70.0}, "method": "One cell of this glass. A learned potential (a NEP) made a melt of about 100 atoms at 1400 K. The DFT code then cooled it on r²SCAN+rVV10's own forces, from 1200 to 300 K at 14 K/ps under 0.3 GPa, at Γ, with large-core PAW datasets, a cutoff of 300 eV, a smearing of 0.15 eV, steps of 10 fs and a loose convergence of the electrons. It then relaxed the atoms and the volume at 0 K, with its usual datasets. One cell's values scatter about the glass's. The load was chosen to bring six trial glasses near their measured densities when a learned potential cooled them. So fast a quench leaves more disorder than a real glass has, and the composition may really crystallise or unmix. The DFT code calculated the cells in r²SCAN+rVV10 at Γ, without spin. A cell counts as relaxed if no force is over 0.15 eV/Å. A learned potential proposes how the ions follow a strain or a field, and directions in which it slides are pinned. That can leave one cell's modulus a fifth too high. The moduli are Voigt's averages, an upper bound. Neighbours are counted within 0.4 Å of the sum of their covalent radii but not across four-membered rings, and their means are over the atoms. The mean bond length averages each kind of bond's median. The formation energy is from the elements' crystals, in the same build and at the same cutoff but on their own k-meshes, with no correction. The electrons' responses are plain r²SCAN's. ε∞ and the Born charges are by perturbation theory, on a shifted 2×2×2 mesh. The spectrum is the DFT code's, of independent electrons on a 2×2×2 mesh, with the empty bands raised by HSE06's shift. Tauc's line is fitted where α is 100,000 to 400,000 per cm. The index is at 1550 nm, from that spectrum alone. The index leaves out the defects' absorption, below the Tauc gap or under 0.25 eV in r²SCAN. From that cut up to the foot of the range of Tauc's fit, or to 0.2 eV above the cut if that is higher, ε₂ is capped by a curve of Tauc's form, (1 − cut/E)², which is scaled to meet the spectrum there, so that ε₂ falls to zero with no step. That shape is a choice. The cut, and the share of ε₂ that the cap keeps, are the whole glass's. A nearly gapless cell's index can be a fifth from the others'. In plain r²SCAN this cell's gap is 0.69 eV at Γ, but 0.59 eV on the spectrum's mesh, so a gap at Γ overstates its band gap.", "check_against_measurements": "None of these values has been checked against measurements.", "atoms_in_the_cell": {"Sb": 6, "Se": 24, "Te": 70}, "density_g_per_cm3": 5.421, "youngs_modulus_gpa": null, "mean_coordination": 2.18, "mean_bond_length_angstrom": 2.714, "formation_energy_ev_per_atom": 0.072, "static_dielectric_constant": 25.77, "refractive_index": 4.141, "tauc_gap_ev": null, "bulk_modulus_gpa": null, "shear_modulus_gpa": null, "electronic_dielectric_constant": 15.07, "hse06_gap_between_levels_at_gamma_ev": 1.017, "failures": [], "structure_relaxed_by_dft": {"cubic_cell_side_angstrom": 15.241, "positions_angstrom": {"Sb": [[1.501, 4.448, 14.963], [1.033, 11.221, 7.893], [7.366, 4.286, 12.212], [2.039, 4.38, 10.784], [12.88, 10.497, 6.848], [7.195, 2.376, 1.153]], "Se": [[14.816, 9.017, 7.815], [10.167, 11.791, 13.178], [4.264, 4.19, 8.003], [5.898, 0.178, 0.55], [4.064, 9.691, 7.685], [7.78, 7.501, 10.667], [6.865, 14.649, 10.458], [12.164, 14.996, 13.378], [8.778, 7.887, 0.097], [7.406, 1.899, 7.422], [0.477, 6.068, 2.78], [5.327, 8.966, 4.476], [0.777, 1.028, 12.656], [0.558, 5.605, 12.527], [9.209, 4.351, 2.541], [9.312, 10.0, 8.272], [2.314, 10.331, 2.459], [14.198, 10.864, 4.607], [1.094, 5.628, 8.679], [11.649, 2.462, 11.537], [9.155, 4.565, 14.027], [11.854, 8.228, 10.32], [6.299, 2.077, 13.117], [7.45, 1.379, 3.539]], "Te": [[3.961, 5.604, 4.223], [2.773, 2.259, 13.542], [3.121, 14.452, 4.05], [3.203, 8.292, 1.193], [5.452, 11.816, 7.364], [8.044, 6.349, 3.735], [1.95, 1.232, 8.403], [10.596, 3.117, 4.334], [3.842, 7.256, 10.659], [4.844, 6.775, 8.053], [1.283, 8.385, 10.868], [12.339, 6.871, 0.732], [6.843, 10.993, 5.003], [13.284, 13.674, 11.549], [11.522, 1.063, 7.631], [7.277, 9.849, 9.795], [11.195, 11.868, 10.908], [0.023, 7.463, 4.931], [9.907, 1.89, 9.74], [10.322, 14.871, 1.661], [12.555, 13.745, 0.428], [15.04, 7.563, 0.747], [7.568, 9.472, 1.686], [9.787, 1.778, 15.129], [11.535, 8.514, 2.8], [0.114, 3.594, 7.425], [1.961, 2.201, 1.762], [6.123, 14.46, 2.925], [1.447, 3.024, 4.557], [13.098, 13.074, 3.954], [4.583, 14.138, 11.578], [4.545, 4.333, 1.869], [9.033, 13.592, 5.294], [9.006, 8.139, 6.521], [5.218, 5.68, 13.484], [10.559, 11.712, 3.801], [0.58, 14.127, 5.345], [3.443, 9.367, 13.917], [13.075, 5.993, 10.063], [3.919, 1.274, 5.711], [1.129, 13.025, 13.607], [6.082, 9.9, 13.322], [4.473, 11.941, 1.165], [13.875, 12.736, 8.258], [14.115, 3.896, 14.265], [14.523, 1.324, 5.011], [15.073, 0.399, 1.283], [12.04, 4.959, 7.625], [9.413, 5.779, 7.939], [6.153, 14.967, 6.744], [5.857, 2.644, 9.264], [2.886, 14.006, 9.424], [0.056, 2.182, 10.345], [9.923, 8.026, 12.079], [11.404, 9.711, 14.402], [8.603, 11.954, 1.204], [13.837, 9.693, 13.11], [12.475, 7.158, 5.071], [8.112, 0.362, 12.573], [1.777, 11.061, 10.608], [11.007, 4.954, 12.033], [2.6, 13.919, 0.498], [3.007, 9.761, 5.104], [12.97, 4.177, 3.476], [0.062, 10.884, 15.107], [13.077, 2.376, 1.206], [6.465, 12.476, 14.292], [6.361, 5.031, 5.502], [10.323, 13.776, 7.695], [6.516, 6.157, 0.664]]}}, "notes_on_the_results": {"why_null": "Values of tauc_gap_ev that aren't known to be sound are left out. Values of youngs_modulus_gpa, bulk_modulus_gpa and shear_modulus_gpa that aren't known to be sound are left out."}, "run_times": ["melt and quench on a learned NEP in LAMMPS, and an anneal on PET-MAD-S 1.6, of which only 4 hot melts are used here, 6 runs (100 atoms): 796 to 943 s each on 4 vCPUs (AMD EPYC, Intel Xeon).", "r²SCAN+rVV10 dynamics in the DFT code, for one of a quench's four stages, 16 runs (100 atoms): 182 to 302 s each on one H100.", "r²SCAN+rVV10 relaxation, 4 runs (100 atoms): 689 to 1,919 s each on 8 vCPUs (Intel Xeon).", "r²SCAN optical spectrum and HSE06 levels in the DFT code, 4 runs (100 atoms): 144 to 471 s each on 16 vCPUs (AMD EPYC, Intel Xeon).", "r²SCAN+rVV10 elastic constants in the DFT code, with the ions' moves proposed by the learned potential PET-MAD-S 1.6, 4 runs (100 atoms): 221 to 1,016 s each on 16 vCPUs (AMD EPYC, Intel Xeon).", "r²SCAN response to a field in the DFT code, 3 runs (100 atoms): 25 to 36 s each on one H100.", "r²SCAN+rVV10 force constants in the DFT code, along moves proposed by the learned potential PET-MAD-S 1.6, 3 runs (100 atoms): 164 to 197 s each on 16 vCPUs (AMD EPYC)."]}